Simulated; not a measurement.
{"formula": "Sc2ZrZn", "space_group": "P4/mmm", "property": "orbital make-up of the electronic states", "method": {"name": "r²SCAN, with Löwdin's projections of the states", "program": "our DFT code", "known_error": "In our tests on 61 crystals, our DFT code and VASP agreed within 0.05 eV on a centre and 1 point on a share nine times in ten, but another choice of orbitals often changes a share by 10 to 60% of itself, and typically moves a centre by 0.1 eV, or by 0.3 for an early metal's d and 0.7 for a metal's p."}, "notes": ["Our DFT code projects the states on free atoms' orbitals, made orthogonal by Löwdin's method, and our own script averages over energy, so counts and shares are approximate.", "A shell's centre is the mean energy of the middle 80% of its filled states, over all its element's atoms, and its marks are the means around their 10% and 90% points. Its count includes its share of the bonds, so a formally empty shell has one too.", "In our tests against measurement (in arXiv:1505.05245 and arXiv:2007.11150), r²SCAN put the d states of Zn and Cd 1.6 to 3.2 eV too high.", "Energies are from the Fermi level, and states are counted down to −17 eV. A shell may have gaps between its marks, so its centre is a mean and needn't be a level. Weight in a distant band can pull a mark far out, and the centre too.", "Densities of states are of both spins, and are converged to about 5%, except beside narrow peaks and in dips. Those at the Fermi level are averaged over about 0.1 eV, so beside a steep edge they take in its tail.", "The rest of the states lies in shells that aren't named, such as most elements' outer s, or in no orbital, as between the atoms. Most metals' empty p shells aren't projected on, so their neighbours' counts and shares take in part of that weight.", "The d shell of Sc is wide enough to take in part of the neighbours' states, so its weight in the filled states and at the Fermi level can be too high."], "caution": "The crystal's structure or ground state is in some doubt; see the notes after the results.", "values": {"filled_shells": {"Sc 3d": {"electrons_per_atom": 1.9, "centre_eV": -1.21, "lower_mark_eV": -3.4, "upper_mark_eV": -0.3}, "Zr 4d": {"electrons_per_atom": 3.3, "centre_eV": -1.05, "lower_mark_eV": -2.2, "upper_mark_eV": -0.3}, "Zn 3d": {"electrons_per_atom": 9.9, "centre_eV": -7.2, "lower_mark_eV": -7.3, "upper_mark_eV": -7.1}}, "states_at_the_fermi_level_per_eV_per_atom": 0.92, "mean_states_per_eV_per_atom_in_ranges_from_the_fermi_level": {"−1.5 to 0 eV": 1.04, "−0.3 to 0 eV": 0.82, "0 to 0.3 eV": 0.94, "0 to 1.5 eV": 0.97}, "shares_at_the_fermi_level_percent": {"Sc 3d": 48, "Zr 4d": 28, "the rest": 24}, "states_at_the_fermi_level_per_eV_per_atom_of_its_element": {"Sc 3d": 0.88, "Zr 4d": 1.02, "Zn 3d": 0.013}}, "structure": {"cell": {"a": 3.238, "c": 8.086}, "sites": [["Sc", "2g", 0, 0, 0.2792], ["Zr", "1c", 0.5, 0.5, 0], ["Zn", "1d", 0.5, 0.5, 0.5]], "relaxed_in": "r²SCAN", "starting_structure": "a calculated one from the Alexandria database"}, "ground_state": {"method": "r²SCAN", "program": "our DFT code", "energy_above_hull_meV_per_atom": 33, "magnetic_order": "antiferromagnetic", "kind_of_order_is_decided_in_this_method": false}, "notes_on_the_results": {"notes": ["Within 1.5 eV of the Fermi level the density of states, per eV and atom and averaged over about 0.1 eV, is highest (1.37) at −0.80 eV. Within 1.5 eV of the Fermi level it is lowest (0.62) at the lower end of that range.", "The remaining notes are on the crystal's structure and ground state.", "The magnetic order is undecided, since the lowest states are too close to rank with confidence. Only some starts reach its moments, and DFT often gives such a metal moments that the real one lacks, so this one's may not be real."]}, "run_times": {"this_property": ["Our DFT code, r²SCAN single point with density of states (8 atoms, 320 k-points, 1,568-point k-mesh for the density of states, spin-polarised): 22 s on 16 vCPUs (AMD EPYC)."]}}